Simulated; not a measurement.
{"formula": "CsSrCuF6", "space_group": "Imma", "property": "band gap", "method": {"name": "HSE06, without phonons or spin–orbit coupling", "program": "dft", "known_error": "In our tests on 44 magnetic insulators of 3d metals, HSE06 missed the measured gap, mostly an edge of absorption, by 0.7 eV on average, and was usually too wide."}, "notes": ["Excitations within a partly filled d shell can absorb light far below this gap.", "Coordinates of k are in the reciprocal axes of the conventional cell.", "The remaining notes are on the crystal's structure and ground state.", "r²SCAN can choose the wrong magnetic order, or give one to a crystal that really has none."], "structure": {"cell": {"a": 7.418, "b": 8.128, "c": 10.229}, "sites": [["Cs", "4e", 0, 0.25, 0.5996], ["Sr", "4a", 0, 0, 0], ["Cu", "4c", 0.25, 0.25, 0.25], ["F", "4e", 0, 0.25, 0.2026], ["F", "4e", 0, 0.25, 0.8855], ["F", "16j", 0.2232, 0.0864, 0.378]], "relaxed_in": "r²SCAN", "starting_structure": "a calculated one from the Alexandria database"}, "values": {"band_gap_eV": 3.6, "gap_type": "direct", "valence_top_at": "zone-boundary point k = (0.5, 0, 0.5)", "conduction_bottom_at": "zone-boundary point k = (0.5, 0, 0.5)", "least_direct_gap_eV": 3.6}, "ground_state": {"method": "r²SCAN", "program": "dft", "energy_above_hull_meV_per_atom": 9, "band_gap_eV": 1.44, "magnetic_order": "antiferromagnetic"}, "run_times": {"this_property": ["HSE06 single point with band energies (18 atoms, 3×3×3 k-mesh, bands at 5 k-points, spin-polarised): 54 s on 16 vCPUs (Intel Xeon)."]}}